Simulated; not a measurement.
{"formula": "CuInO2", "space_group": "R-3m", "property": "the electronic and static permittivities, Born charges and optical vibrations at Γ", "method": {"name": "the dielectric response, starting from the crystal as relaxed in BLYP", "program": "our DFT code", "run_in": "BLYP", "as_run": ["Our DFT code calculated the response to a field and the vibrations at Γ by perturbation theory in BLYP, for the relaxed crystal."], "by_quantity": ["birefringence: BLYP, of the electrons alone, at long wavelengths; in size", "refractive index: BLYP, of the electrons alone, at long wavelengths"], "in_general": "Perturbation theory gives the electronic permittivity and, except in most magnets, the Born charges. Where it can't take the ground state's functional, another stands in. Harmonic vibrations give the ions' part. Against measurements, r²SCAN's electronic permittivity was typically 5% off (HSE06's 2%), at worst 31% high or 66% low, and the top frequency 3%. Across 120 crystals, r²SCAN's static permittivity was typically 4% off below 20, and 21% above. Our DFT code gives the electrons' response and force constants. A repeat uses VASP. Our own scripts take slopes where runs give only forces or Berry phases, impose symmetry and sum rules, find the modes, and apply Gonze and Lee's formulas.", "caveats": ["In our tests r²SCAN's ε∞ was 7% above measurement in GaAs, but 29% in Cu₂O, whose band edge has d states."]}, "notes": ["Our DFT code calculated the response to a field and the vibrations at Γ by perturbation theory in BLYP, for the relaxed crystal."], "caution": "Some of these results are doubtful; see the notes after them.", "structure": {"cell": {"a": 3.409, "c": 17.603}, "sites": [["Cu", "3a", 0, 0, 0], ["In", "3b", 0, 0, 0.5], ["O", "6c", 0, 0, 0.1058]], "relaxed_in": "BLYP", "starting_structure": "a measured one from the Crystallography Open Database"}, "values": {"electronic_permittivity": 5.5, "static_permittivity": 9.5, "refractive_index": 2.345, "birefringence": 0.142, "lowest_optical_vibration_at_Γ_in_cm⁻¹": 121, "highest_vibration_at_Γ_without_the_longitudinal_shift_in_cm⁻¹": 604, "highest_vibration_at_Γ_with_the_longitudinal_shift_in_cm⁻¹": 640}, "notes_on_the_results": {"notes": ["Electronic permittivity ε∞, with the ions held: 5.72 in the plane of a and b and 5.06 along c, with a mean of 5.50. Well below the gap and above the vibrations, the mean gives a refractive index of 2.345, and the birefringence is 0.142, with the lower index for a field along c. In BLYP, whose gaps are usually too narrow, the least direct gap is only 0.49 eV, so the index and the figures that follow from it may be too large. In our tests r²SCAN's ε∞ was 7% above measurement in GaAs, but 29% in Cu₂O, whose band edge has d states.", "Born charges in e, as means over directions: Cu +0.59 (principal values +0.12, +0.12 and +1.53), In +3.25 (principal values +2.62, +3.57 and +3.57), O −1.92.", "Static permittivity, with the ions free and the cell held: 10.6 in the plane of a and b and 7.39 along c, with a mean of 9.51. Of the 4.01 that the ions add to the mean, 2.56 comes from the vibration at 336 cm⁻¹ (kinetic energy 84% O and 13% In), 0.68 from that at 121 cm⁻¹ (67% Cu and 33% In) and 0.51 from that at 559 cm⁻¹ (76% O and 22% Cu). The polar vibrations' mean frequency, weighted by what each adds and taken over inverse squares, is 232 cm⁻¹.", "Optical vibrations at Γ, without the longitudinal shift, in cm⁻¹: 121* (×2), 250*, 311 (×2), 336* (×2), 559*, 604. Those marked * are infrared-active. The lowest one's kinetic energy is 67% Cu and 33% In, and the highest one's 100% O. With the field that a long polar wave brings, the highest frequency in any direction is 640 cm⁻¹, and that vibration's kinetic energy is 80% O and 17% Cu."], "on_the_method": {"caveats": ["In BLYP, whose gaps are usually too narrow, the least direct gap is only 0.49 eV, so the index and the figures that follow from it may be too large."]}}, "run_times": {"this_calculation": ["Our DFT code, BLYP DFPT Γ-point phonons, permittivity and Born charges with their ground state (4 atoms, 784 k-points, 784-point k-mesh for the field's response in a reduced basis): 39 s on 16 vCPUs (AMD EPYC)."]}}